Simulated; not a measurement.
{"material": "amorphous SiO₂/largely crystalline HfO₂ with an oxide layer of 50% B and 50% Dy", "family": "dipole layers between amorphous silica and largely crystalline hafnia", "design": {"dopant": "B", "codopant": "Dy", "share": 50}, "added_cations_1e14_per_cm2": {"B": 3.63, "Dy": 3.63}, "method": "Learned potentials made this structure. NEP89 quenched the two films, and PET-MAD relaxed them, and then, with every mass set to 25 u, melted the middle of the stack at 5000 K, held it at 3200 K for 4.5 ps, cooled it to 1400 K in 9 ps and then to 100 K, and relaxed it. r²SCAN in our DFT code at 500 eV (PAW, Γ point, dipole correction) then relaxed it for up to 12 steps, towards 0.12 eV/Å. Atoms tagged 0 stayed where the potentials put them, and those tagged 2 moved as one body. The undoped stacks' and crystalline oxides' values were calculated beforehand in our DFT code, with the same PAW files. A threshold shift is the vacuum step of a blank, which is the same stack with a layer of HfO₂, less this stack's. The learned potential is poor for open 4f shells, so it melted Y in place of Dy, and only the DFT relaxation tells the two apart. There Dy is trivalent, with its 4f electrons held in the core, so their levels are left out of the gap.", "check_against_measurements": "This method missed its check: for six elements, differences between mean shifts were 0.32 V off, where 0.25 was allowed and predicting no change gives 0.44. That supports a large change's direction, and not its size. The other quantities are unchecked. No measured shift was compared for B. Measured with Dy alone, in other stacks: about −0.25 V from a 1 nm cap, of which an unknown share reached the interface (Van Elshocht et al., Journal of Vacuum Science and Technology B 27, 209, 2009).", "limits": "There is no silicon channel, gate metal or fixed charge, and the layer was put at the interface by hand. The potentials have no explicit long-range electrostatics. PET-MAD's energies favour large dipoles more than r²SCAN's do, so it probably exaggerates differences between layers. The slab's free faces can set its gap. The melt's height is fixed by an assumed volume for each oxide, which the added thickness mostly repeats.", "note": "This is one small glass. Its step scatters from glass to glass by 0.6 to 1.2 V, depending on the layer, so only the mean of many is a prediction. A state's shares are as our DFT code divides it among the atoms, and another division would give other shares.", "caution": "Some of these results are doubtful; see the notes after them.", "zero_of_the_shifts": "The blank only adds HfO₂ to HfO₂, which should shift nothing, yet its vacuum step lies 0.26 ± 0.05 V from that of the stack with no layer, for an unknown cause. So the zero of these shifts is unsure by about that much, and those from the blank were mostly more negative than the measured ones.", "threshold_shift_of_all_cells_V": {"mean": -0.361, "standard_error": 0.077, "cells": 128, "mean_from_the_stack_with_no_layer": -0.097}, "r2SCAN": {"vacuum_step_hafnia_less_silica_eV": -1.596, "slab_gap_eV": 4.043, "highest_filled_state_shares": {"O": 0.94, "Si": 0.0, "Hf": 0.02, "Dy": 0.01, "B": 0.02}, "lowest_empty_state_shares": {"O": 0.4, "Si": 0.0, "Hf": 0.59, "Dy": 0.01, "B": 0.0}, "threshold_shift_V": 0.052, "largest_force_left_eV_per_angstrom": 0.571, "dopants": {"B": {"effective_coordination_number": 2.94, "oxygen_bond_angstrom": 1.374, "share_of_its_oxygens_on_Si": 0.17, "share_of_its_oxygens_on_Hf": 0.67}, "Dy": {"effective_coordination_number": 5.25, "oxygen_bond_angstrom": 2.268, "share_of_its_oxygens_on_Si": 0.39, "share_of_its_oxygens_on_Hf": 0.61}}, "Si_O_Si_bridges": 43, "oxygens_on_one_Si": 10, "O_O_bonds": 0}, "structure_from_the_learned_potentials": {"cell_angstrom": [10.5, 10.5, 29.0], "elements": "O Si Si Si O O O Si O O O O O O O Si O O Si Si O O Si O O Si O O Si O Si O Si O Si O O O Si O O O O O Si Si O O O Si O O O O Si O O Si O O O O O Si O Si O Si Si Si O O O O O Hf O Hf O O Hf Hf Hf Hf Hf O O O Hf O O O O Hf O Hf O O O O O O O O O O O O O Hf O Hf Hf O Hf Hf O O O O Hf Hf O O O Hf O O Hf O Hf Hf Hf O O O Hf O O O O Hf O O Dy B O B O Dy O B O O O O O O O B O O Dy Dy", "tags": "11101010011010101100010010001110100001111110111101101010100001010011101011112111111121212122222122121222122212212221111121112221112222112212212111111111111111111111", "positions_angstrom": [[2.916, 7.604, 15.353], [5.944, 9.319, 10.265], [0.712, 10.179, 10.95], [6.634, 8.382, 7.428], [6.146, 2.767, 10.419], [3.826, 2.789, 8.743], [6.68, 0.324, 15.75], [9.465, 2.589, 8.195], [0.504, 2.255, 7.732], [8.49, 8.601, 12.901], [2.068, 7.758, 9.721], [0.215, 10.23, 7.689], [6.422, 8.212, 11.351], [9.564, 5.928, 6.008], [6.339, 0.261, 10.876], [0.152, 10.073, 6.054], [10.367, 3.476, 11.597], [6.841, 5.042, 11.436], [8.408, 1.641, 5.759], [4.251, 2.934, 7.203], [5.741, 6.997, 7.43], [5.994, 2.328, 18.116], [5.97, 5.375, 7.35], [7.142, 5.053, 6.287], [8.983, 6.026, 12.547], [5.689, 0.572, 6.021], [8.088, 7.968, 6.884], [10.138, 7.206, 8.319], [9.559, 2.092, 11.299], [1.689, 4.992, 12.445], [5.958, 4.363, 10.27], [8.391, 1.663, 7.394], [3.292, 3.498, 10.113], [6.766, 9.087, 8.87], [2.854, 0.858, 6.066], [1.548, 0.157, 5.394], [4.211, 0.313, 5.351], [1.254, 0.76, 9.867], [0.445, 7.484, 9.704], [7.431, 4.396, 14.067], [4.38, 4.7, 10.432], [6.087, 9.232, 13.837], [1.818, 4.19, 9.898], [4.683, 4.481, 6.904], [6.897, 8.242, 12.877], [3.014, 8.477, 10.877], [4.332, 9.098, 10.14], [9.244, 2.168, 9.723], [3.076, 2.492, 6.141], [7.487, 5.438, 12.847], [0.173, 6.094, 10.525], [6.43, 4.784, 8.786], [10.377, 8.884, 10.38], [9.149, 4.119, 7.799], [9.542, 7.416, 13.24], [2.651, 0.53, 7.677], [3.348, 7.481, 12.1], [9.586, 7.378, 6.785], [9.504, 0.503, 5.36], [8.792, 3.213, 5.36], [6.974, 1.133, 5.17], [3.188, 2.551, 11.401], [6.045, 9.573, 6.515], [6.474, 1.709, 11.588], [5.433, 1.809, 7.057], [8.686, 4.574, 6.305], [10.268, 0.702, 11.783], [6.03, 9.322, 15.465], [0.83, 4.723, 11.079], [1.196, 0.878, 8.31], [8.09, 2.045, 12.019], [10.424, 8.464, 5.888], [7.55, 10.306, 18.802], [10.142, 10.036, 18.923], [10.22, 5.841, 18.663], [6.64, 3.588, 19.532], [10.181, 1.234, 22.015], [2.144, 2.705, 16.71], [5.358, 5.05, 19.673], [1.365, 7.731, 20.213], [3.417, 1.24, 19.324], [10.261, 1.344, 19.728], [10.082, 7.709, 19.314], [6.516, 9.024, 19.805], [6.681, 5.013, 23.403], [2.122, 10.15, 19.461], [4.933, 8.965, 23.768], [0.143, 2.196, 18.002], [4.933, 7.597, 22.297], [2.717, 0.906, 17.401], [3.177, 3.762, 21.817], [6.681, 6.48, 22.009], [10.185, 3.762, 21.82], [10.181, 5.011, 23.406], [3.179, 1.233, 22.012], [7.319, 1.167, 17.43], [4.928, 3.716, 23.768], [1.434, 8.961, 23.769], [5.012, 7.69, 20.189], [10.18, 6.481, 22.013], [4.721, 10.093, 19.405], [1.433, 3.715, 23.78], [1.43, 0.904, 23.83], [8.431, 0.908, 23.829], [1.564, 2.084, 20.247], [8.428, 6.159, 23.827], [6.688, 3.76, 21.82], [4.932, 0.906, 23.822], [3.67, 3.32, 15.513], [4.932, 2.347, 22.296], [6.689, 9.01, 21.814], [1.137, 9.969, 17.535], [1.431, 7.596, 22.294], [1.43, 6.158, 23.827], [8.432, 7.598, 22.295], [2.276, 6.681, 13.556], [3.618, 5.148, 14.13], [9.245, 7.085, 14.837], [8.509, 2.4, 19.986], [2.978, 6.257, 18.923], [10.181, 10.258, 23.4], [3.223, 8.429, 19.592], [9.28, 5.146, 16.02], [1.083, 4.319, 17.03], [3.183, 6.482, 22.013], [6.684, 10.262, 23.399], [10.183, 9.011, 21.813], [8.209, 7.814, 20.077], [9.594, 4.053, 17.679], [7.698, 4.672, 18.2], [1.43, 2.349, 22.304], [8.433, 2.351, 22.302], [3.18, 10.258, 23.399], [8.436, 3.716, 23.779], [1.38, 2.11, 14.819], [3.185, 3.23, 18.424], [3.18, 5.01, 23.404], [6.685, 1.232, 22.009], [4.804, 2.499, 20.284], [4.933, 6.158, 23.83], [8.435, 8.965, 23.77], [3.541, 4.577, 19.819], [3.18, 9.01, 21.812], [2.89, 8.581, 17.466], [1.68, 6.399, 17.156], [3.478, 8.522, 16.18], [9.632, 1.479, 14.281], [10.014, 6.023, 15.278], [4.457, 9.403, 15.893], [7.652, 2.192, 14.342], [5.83, 1.888, 13.032], [0.247, 1.24, 14.948], [6.7, 8.094, 16.253], [0.836, 5.953, 15.034], [6.679, 6.732, 13.505], [0.417, 0.213, 15.864], [0.321, 8.095, 17.459], [5.111, 5.192, 16.034], [2.105, 9.659, 11.584], [4.2, 4.606, 15.274], [0.586, 7.686, 12.988], [8.399, 2.567, 16.58], [7.092, 5.943, 16.006], [2.741, 3.178, 13.347]]}, "structure_after_r2SCAN": {"cell_angstrom": [10.5, 10.5, 29.0], "elements": "O Si Si Si O O O Si O O O O O O O Si O O Si Si O O Si O O Si O O Si O Si O Si O Si O O O Si O O O O O Si Si O O O Si O O O O Si O O Si O O O O O Si O Si O Si Si Si O O O O O Hf O Hf O O Hf Hf Hf Hf Hf O O O Hf O O O O Hf O Hf O O O O O O O O O O O O O Hf O Hf Hf O Hf Hf O O O O Hf Hf O O O Hf O O Hf O Hf Hf Hf O O O Hf O O O O Hf O O Dy B O B O Dy O B O O O O O O O B O O Dy Dy", "tags": "11101010011010101100010010001110100001111110111101101010100001010011101011112111111121212122222122121222122212212221111121112221112222112212212111111111111111111111", "positions_angstrom": [[3.044, 7.512, 15.393], [5.974, 9.328, 10.284], [0.746, 10.147, 10.951], [6.634, 8.382, 7.428], [6.223, 2.786, 10.447], [3.826, 2.789, 8.743], [6.832, 0.346, 15.854], [9.465, 2.589, 8.195], [0.504, 2.255, 7.732], [8.609, 8.654, 12.992], [2.104, 7.732, 9.722], [0.215, 10.23, 7.689], [6.565, 8.285, 11.378], [9.564, 5.928, 6.008], [6.289, 0.288, 10.913], [0.152, 10.073, 6.054], [10.335, 3.474, 11.622], [6.867, 5.124, 11.373], [8.408, 1.641, 5.759], [4.251, 2.934, 7.203], [5.741, 6.997, 7.43], [6.316, 1.935, 18.344], [5.97, 5.375, 7.35], [7.142, 5.053, 6.287], [9.041, 6.125, 12.44], [5.689, 0.572, 6.021], [8.088, 7.968, 6.884], [10.138, 7.206, 8.319], [9.577, 2.066, 11.304], [1.77, 4.87, 12.52], [5.972, 4.364, 10.267], [8.391, 1.663, 7.394], [3.32, 3.442, 10.137], [6.766, 9.087, 8.87], [2.854, 0.858, 6.066], [1.548, 0.157, 5.394], [4.211, 0.313, 5.351], [1.277, 0.729, 9.864], [0.481, 7.441, 9.704], [7.585, 4.444, 13.948], [4.392, 4.654, 10.478], [6.174, 9.338, 13.846], [1.836, 4.099, 9.958], [4.683, 4.481, 6.904], [7.007, 8.34, 12.909], [3.036, 8.415, 10.91], [4.378, 9.017, 10.2], [9.262, 2.156, 9.727], [3.076, 2.492, 6.141], [7.575, 5.501, 12.74], [0.277, 6.05, 10.546], [6.43, 4.784, 8.786], [10.413, 8.836, 10.408], [9.149, 4.119, 7.799], [9.64, 7.424, 13.245], [2.651, 0.53, 7.677], [3.351, 7.412, 12.14], [9.586, 7.378, 6.785], [9.504, 0.503, 5.36], [8.792, 3.213, 5.36], [6.974, 1.133, 5.17], [3.262, 2.45, 11.388], [6.045, 9.573, 6.515], [6.487, 1.727, 11.636], [5.433, 1.809, 7.057], [8.686, 4.574, 6.305], [10.305, 0.68, 11.782], [6.128, 9.383, 15.496], [0.883, 4.666, 11.15], [1.196, 0.878, 8.31], [8.121, 1.969, 12.055], [10.424, 8.464, 5.888], [7.423, 9.784, 18.574], [10.153, 9.749, 19.055], [10.445, 5.675, 18.71], [6.754, 3.152, 19.881], [10.238, 0.886, 22.241], [2.564, 2.541, 16.736], [5.491, 4.682, 19.837], [1.428, 7.445, 20.415], [3.408, 0.976, 19.554], [10.246, 0.993, 20.008], [10.167, 7.496, 19.466], [6.563, 8.794, 19.998], [6.738, 4.665, 23.629], [2.139, 9.848, 19.566], [4.989, 8.617, 23.994], [-0.377, 1.922, 18.313], [4.989, 7.249, 22.523], [2.725, 0.739, 17.588], [3.233, 3.415, 22.043], [6.737, 6.133, 22.235], [10.241, 3.414, 22.046], [10.237, 4.664, 23.632], [3.235, 0.885, 22.238], [7.724, 1.003, 17.528], [4.984, 3.368, 23.994], [1.49, 8.614, 23.995], [5.1, 7.416, 20.371], [10.236, 6.133, 22.239], [4.716, 9.84, 19.73], [1.489, 3.367, 24.006], [1.486, 0.556, 24.056], [8.487, 0.56, 24.055], [1.591, 1.782, 20.417], [8.484, 5.812, 24.053], [6.744, 3.412, 22.046], [4.988, 0.558, 24.048], [4.01, 3.24, 15.576], [4.988, 1.999, 22.522], [6.745, 8.662, 22.04], [1.184, 9.758, 17.655], [1.487, 7.248, 22.52], [1.486, 5.81, 24.053], [8.488, 7.251, 22.521], [2.351, 6.589, 13.642], [3.733, 5.047, 14.178], [9.332, 7.014, 14.812], [8.425, 1.759, 20.436], [3.091, 5.984, 19.089], [10.237, 9.911, 23.626], [3.289, 8.155, 19.77], [9.301, 5.26, 16.237], [1.236, 3.92, 17.118], [3.239, 6.134, 22.239], [6.74, 9.914, 23.625], [10.24, 8.663, 22.039], [8.308, 7.581, 20.279], [9.651, 3.868, 17.731], [8.157, 4.152, 18.969], [1.487, 2.001, 22.53], [8.489, 2.003, 22.528], [3.236, 9.91, 23.625], [8.492, 3.368, 24.004], [1.669, 1.934, 14.887], [3.338, 2.989, 18.605], [3.236, 4.663, 23.63], [6.741, 0.885, 22.235], [4.846, 2.152, 20.498], [4.989, 5.81, 24.056], [8.491, 8.617, 23.996], [3.668, 4.321, 20.026], [3.237, 8.662, 22.038], [3.039, 8.36, 17.576], [1.743, 6.124, 17.34], [3.606, 8.382, 16.279], [9.825, 1.53, 14.411], [10.084, 6.005, 15.399], [4.568, 9.317, 15.992], [7.78, 2.232, 14.409], [5.835, 2.005, 13.071], [0.434, 1.203, 15.064], [6.872, 8.113, 16.107], [0.907, 5.864, 15.177], [6.78, 6.787, 13.476], [0.5, 0.191, 16.034], [0.456, 7.889, 17.576], [5.296, 5.22, 16.026], [2.135, 9.62, 11.587], [4.409, 4.572, 15.296], [0.698, 7.626, 13.063], [8.342, 2.725, 16.482], [7.218, 6.07, 15.694], [3.005, 3.042, 13.373]]}, "notes_on_the_results": {"known_limit": "Where our DFT code holds a lanthanide's 4f shell in the core, it uses pslibrary's PAW files with an added f projector. That projector was set by agreement with VASP, so a repeat in VASP isn't wholly independent. "}, "run_times": ["melt and quench of 2 cells with the learned potential PET-MAD, 64 runs (164 atoms): 2,063 to 5,415 s each on 4 vCPUs (AMD EPYC, Intel Xeon).", "r²SCAN relaxation in our DFT code, 128 runs (164 atoms): 121 to 945 s each on 16 vCPUs (AMD EPYC, Intel Xeon).", "HSE06 single point in our DFT code, 4 runs (164 atoms): 488 to 1,310 s each on 16 vCPUs (AMD EPYC, Intel Xeon)."]}